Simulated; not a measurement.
{"formula": "CaMg5Au2", "space_group": "Immm", "property": "relaxed structure and formation energy", "method": {"name": "r²SCAN", "program": "our DFT code", "known_error": "On alloys and other crystals with few anions or none in our tests, it missed measured formation enthalpies by 0.05 eV per atom and volumes by 1.5% on average. Its competing phases and elements may have used one too. Put on one zero, their energies agreed within 0.13 meV per atom in nine of ten, but about one magnetic run in fifty ended in another state."}, "notes": ["A learned potential took the relaxation's first steps, and DFT finished it. No distortion of lower symmetry was looked for, except any that an order of spins or orbitals brings, so the crystal may be unstable against one.", "The values with spin–orbit coupling rest on a further run, with no atom moved. All the others leave it out. In our tests on six compounds, our DFT code and VASP differed by 0.01 eV per atom on average in the coupling's effect on the formation energy.", "The hull is built from a list of measured and predicted phases of these elements, in the same method. Most of those were relaxed by a learned potential and then loosely by DFT, which in a few left the potential's cell as it was.", "In our tests the cohesive energies of 22 transition metals missed by 0.4 eV per atom on average, and a compound carries its elements' errors in proportion.", "The states at the Fermi level are averaged over about 0.1 eV.", "A label such as Mg1 counts that element's sites, in the structure's order.", "The formation energy is relative to fcc Ca, hcp Mg and fcc Au.", "Our list of phases has no other structure of this formula, so none was compared."], "values": {"formation_energy_eV_per_atom": -0.443, "energy_above_hull_meV_per_atom": 36, "cohesive_energy_eV_per_atom": 2.63, "band_gap_eV": 0.0, "states_at_fermi_level_per_eV_per_atom": 0.43, "unenhanced_sommerfeld_coefficient_mJ_per_K2_per_mol_of_atoms": 1.02, "density_g_per_cm3": 5.09, "volume_Å3_per_atom": 22.65, "magnetic_order": "none", "formation_energy_with_spin_orbit_eV_per_atom": -0.458, "band_gap_with_spin_orbit_eV": 0.0, "states_at_fermi_level_with_spin_orbit_per_eV_per_atom": 0.43, "dimensions_of_bonding": 3, "is_polar": false, "nearest_neighbours_Å": {"Mg–Au": 2.71, "Ca–Au": 3.22}, "neighbours": {"Ca": "4 Au at 3.22 Å and 12 Mg (8 at 3.75 and 4 at 3.83 Å)", "Mg1": "2 Au at 2.71 Å (180° apart) and 8 Mg at 3.09 Å", "Mg2": "3 Au (1 at 2.74 and 2 at 2.83 Å), 6 Mg at 3.01 to 3.28 Å and 3 Ca (2 at 3.75 and 1 at 3.83 Å)", "Au": "7 Mg (1 at 2.71, 2 at 2.74 and 4 at 2.83 Å) and 2 Ca at 3.22 Å"}, "lowest_mixture_of_other_formulas": [{"formula": "Mg3Au", "space_group": "P6_3cm", "share_of_atoms": 0.5, "formation_energy_eV_per_atom": -0.434, "structure_is_from": "the Materials Project"}, {"formula": "CaMg2Au", "space_group": "Cmcm", "share_of_atoms": 0.5, "formation_energy_eV_per_atom": -0.523, "structure_is_from": "OQMD"}], "energy_above_that_mixture_meV_per_atom": 36}, "structure": {"cell": {"a": 4.222, "b": 8.35, "c": 10.281}, "sites": [["Ca", "2a", 0, 0, 0], ["Mg", "2d", 0.5, 0, 0.5], ["Mg", "8l", 0, 0.1858, 0.3405], ["Au", "4j", 0.5, 0, 0.2362]], "relaxed_in": "r²SCAN", "before_relaxation": {"source": "a calculated one from the Alexandria database", "space_group": "Immm", "cell": {"a": 4.176, "b": 8.432, "c": 10.456}, "sites": [["Ca", "2a", 0, 0, 0], ["Mg", "2d", 0.5, 0, 0.5], ["Mg", "8l", 0, 0.1882, 0.3437], ["Au", "4j", 0.5, 0, 0.2355]]}}, "notes_on_the_results": {"notes": ["The relaxed crystal is itself among the listed phases, one from Alexandria.", "No moments survive from a start with parallel spins."]}, "run_times": {"relaxation_and_ground_state": ["The learned potential PET-MAD, first guess at the structure, which DFT may not use (8 atoms): 12 s on 4 vCPUs (AMD EPYC).", "Our DFT code, r²SCAN single point, 4 runs (8 atoms): from 8 s (192 k-points, light settings) to 19 s (540 k-points) on 4 vCPUs (AMD EPYC), summing to 54 s.", "Our DFT code, r²SCAN relaxation, 2 runs (8 atoms): 10 s (288 k-points, 8 steps) and 14 s (540 k-points, 5 steps) on 16 vCPUs (AMD EPYC).", "Our DFT code, r²SCAN single point with band energies (8 atoms, 288 k-points, bands at 192 k-points): 12 s on 16 vCPUs (AMD EPYC).", "Our DFT code, r²SCAN single point with density of states (8 atoms, 135 k-points, 1,080-point k-mesh for the density of states): 8 s on 16 vCPUs (AMD EPYC).", "Our DFT code, r²SCAN+SOC single point with density of states (8 atoms, 135 k-points, 1,080-point k-mesh for the density of states): 24 s on 16 vCPUs (AMD EPYC).", "Together these used 23 vCPU-minutes."]}}